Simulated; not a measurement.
{"formula": "HgBeTe2", "space_group": "Cm", "property": "spin–orbit splittings at the band edges", "method": {"name": "r²SCAN with spin–orbit coupling", "program": "dft", "known_error": "In our tests on 11 semiconductors with no atom heavier than tellurium, r²SCAN's split-off energies were typically 5% under the measured ones (in Carrier and Wei, arXiv:cond-mat/0403409), while its gaps are usually too narrow, and its spin splittings have had only one test against measurement (Sakano et al., arXiv:1205.3005)."}, "notes": ["The bands, and so the gap, were made self-consistent with spin–orbit coupling, with no atom moved.", "Coordinates of k are in the reciprocal axes of the conventional cell.", "The remaining notes are on the crystal's structure and ground state.", "Without spin–orbit coupling, a narrow gap in r²SCAN+rVV10 of a compound of Sb, Te, Hg or Tl can be too wide as well as too narrow.", "With spin–orbit coupling a gap in r²SCAN+rVV10 is usually too narrow, so it needn't be nearer the real one than the gap without."], "caution": "Some of these results are doubtful; see the notes after them.", "structure": {"cell": {"a": 14.12, "b": 4.24, "c": 7.536, "beta": 98.85}, "sites": [["Hg", "2a", 0, 0, 0], ["Hg", "2a", 0.2409, 0, 0.722], ["Be", "2a", 0.4896, 0, 0.47], ["Be", "2a", 0.7482, 0, 0.2392], ["Te", "2a", 0.2015, 0, 0.0753], ["Te", "2a", 0.4415, 0, 0.7651], ["Te", "2a", 0.6643, 0, 0.5006], ["Te", "2a", 0.9237, 0, 0.3212]], "relaxed_in": "r²SCAN+rVV10", "starting_structure": "a calculated one from the Alexandria database"}, "values": {"r²SCAN_gap_without_the_coupling_eV": 1.17, "r²SCAN_gap_with_the_coupling_eV": 0.98, "valence_top_at": "near k = (0, 0.01, 0)", "conduction_bottom_at": "near k = (0, 0.01, 0)", "valence_spin_splitting_meV": 9, "valence_spin_splitting_coefficient_α_eV_Å": 0.6, "conduction_spin_splitting_meV": 3, "conduction_spin_splitting_coefficient_α_eV_Å": 0.29}, "ground_state": {"method": "r²SCAN+rVV10", "program": "dft", "energy_above_hull_meV_per_atom": 35, "magnetic_order": "none"}, "notes_on_the_results": {"notes": ["Without the coupling, the valence edge at Γ has three levels within 442 meV. With it, the second pair of levels there lies 278 meV lower than the first, and the third 799 meV lower. The closest fit to one threefold level has a split-off energy of 585 meV. That doesn't count as a value, since levels so far apart may be unrelated, and fit by chance.", "Without the coupling, the conduction edge isn't a threefold level that lies clear of the other bands, so it gets no split-off energy.", "Spins at the valence edge: the band's two branches lie 9.3 meV apart. The edge lies 0.008 Å⁻¹ from Γ, where time reversal makes them meet, and 2.3 meV higher than the band there. Near Γ they part by 2αk, with a linear coefficient α of 0.60 eV Å along [0 1 0], 0.13 roughly along [1 0 3], and next to nothing at right angles to both. The spins keep mostly to one axis, roughly along [1 0 1]. Their component along it makes up 98% of their squared length, with each direction of k weighted by its splitting squared.", "Spins at the conduction edge: the band's two branches lie 3.0 meV apart. The edge lies 0.005 Å⁻¹ from Γ, where time reversal makes them meet, and under 1 meV lower than the band there. Near Γ they part by 2αk, with a linear coefficient α of 0.29 eV Å roughly along [1 0 3], 0.23 along [0 1 0], and next to nothing at right angles to both. The spins mix Rashba's pattern with Dresselhaus's. Their component along any one axis makes up at most 65% of their squared length, with each direction of k weighted by its splitting squared. But the spin–orbit field that splits the branches keeps less to one axis than the spins do, since they follow it more fully along some axes than along others. The field's share, which is the largest α² over the sum of α² along α's three principal axes, is 62%, and counts as the overall share."]}, "run_times": {"this_property": ["r²SCAN single point, 2 runs (8 atoms): 7 s (48 k-points) and 16 s (200 k-points) on 4 vCPUs (AMD EPYC).", "r²SCAN single point with band energies, 2 runs (8 atoms, 48 k-points): 9 s (bands at 17 k-points) and 31 s (bands at 97 k-points) on 4 vCPUs (AMD EPYC).", "r²SCAN+SOC single point with band energies (8 atoms, 48 k-points, with a search for the band edges): 4.5 min on 16 vCPUs (Intel Xeon).", "Together these used 76 vCPU-minutes."]}}